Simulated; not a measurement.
{"series": "Capture at the (+2/+1) level of N_i in wurtzite AlN, alone and with a neighbouring defect", "what_changes": "the neighbour", "about": "These values are gathered from the members' own records, and the series may have further members that aren't given here. A pair of members is compared in the methods that have both. The methods disagree on it if two put it in opposite orders, each by more than any stated margin, and it's otherwise too close to tell if one is within that margin. Signs are counted likewise. A percentage is null where the mean size is within the margin. Agreement between methods doesn't show that they're right.", "quantities": [{"quantity": "the level above the valence band, in eV", "methods_and_checks": ["DFT, in supercells of 120 to 224 sites, with the screened hybrid HSE06, r²SCAN with 1/ε∞ of exact exchange (DD-r²SCAN), the middle-range hybrid HISS and plain r²SCAN. Each has its own band edges and its own curves, along the line between the two charges' minima. A small v is a vacancy. HSE06's levels passed their lab check, missing 55 measured ones, mostly in Si, Ge and GaN, by 0.13 eV on average (10% of the gap), while HISS's and r²SCAN's failed it. HSE06's differences within a host missed by 0.14 eV, nearly their own mean size, its only three in oxides were about 0.4 eV too shallow, and no gate oxide or silicon nitride was checked."], "members": [{"member": "N_i", "note": "It's outside the gap in r²SCAN.", "HSE06": 0.52, "DD-r²SCAN": 0.82, "HISS": 0.8}, {"member": "H_i–N_i", "note": "Its own record has further notes. It's outside the gap in r²SCAN.", "HSE06": 0.43, "DD-r²SCAN": 0.71, "HISS": 0.67, "r²SCAN": -0.08}, {"member": "N_i–N_i", "note": "Its own record has further notes.", "HSE06": 2.12, "DD-r²SCAN": 2.48, "HISS": 2.41, "r²SCAN": 1.6}, {"member": "Si_Al–N_i", "note": "Its own record has further notes.", "DD-r²SCAN": 1.82, "HISS": 1.72, "r²SCAN": 0.77}, {"member": "S_N–N_i", "note": "Its own record has further notes. At the charge +2 the two parts aren't bonded to each other, but lie on opposite sides of one Al. At the charge +1 the two parts aren't bonded to each other, but lie on opposite sides of one Al.", "HSE06": 1.18, "DD-r²SCAN": 1.68, "HISS": 1.57, "r²SCAN": 0.7}, {"member": "Sc_Al–N_i", "note": "Its own record has further notes. It's outside the gap in r²SCAN.", "r²SCAN": 0.0}, {"member": "Ga_Al–N_i", "note": "Its own record has further notes.", "HSE06": 0.71, "DD-r²SCAN": 1.01}, {"member": "Ge_Al–N_i", "note": "Its own record has further notes."}, {"member": "Zr_Al–N_i", "note": "Its own record has further notes."}, {"member": "Hf_Al–N_i", "note": "Its own record has further notes.", "HSE06": 1.17, "DD-r²SCAN": 1.67, "HISS": 1.55, "r²SCAN": 0.69}]}, {"quantity": "the mean of the two charges' relaxation energies, in eV"}, {"quantity": "the classical barrier to capturing a hole, in eV, where the level is in the gap and the curves give one under 2.5", "methods_and_checks": ["DFT, in supercells of 120 to 224 sites, with the screened hybrid HSE06, r²SCAN with 1/ε∞ of exact exchange (DD-r²SCAN), the middle-range hybrid HISS and plain r²SCAN. Each has its own band edges and its own curves, along the line between the two charges' minima. A small v is a vacancy. These missed their lab check: half of 16 in HSE06 were 0.12 to 2.3 eV where the measured activation energy is under 0.09, so a high one doesn't show that the real capture is slow."], "members": [{"member": "N_i", "HSE06": 0.08}, {"member": "H_i–N_i", "note": "Its own record has further notes.", "DD-r²SCAN": 0.04, "HISS": 0.09}, {"member": "N_i–N_i", "note": "Its own record has further notes."}, {"member": "Si_Al–N_i", "note": "Its own record has further notes. DD-r²SCAN's and r²SCAN's rest on an extended curve.", "DD-r²SCAN": 0.01, "HISS": 0.0}, {"member": "S_N–N_i", "note": "Its own record has further notes. At the charge +2 the two parts aren't bonded to each other, but lie on opposite sides of one Al. At the charge +1 the two parts aren't bonded to each other, but lie on opposite sides of one Al.", "HSE06": 0.0, "DD-r²SCAN": 0.08}, {"member": "Sc_Al–N_i", "note": "Its own record has further notes. HSE06's, DD-r²SCAN's and HISS's rest on an extended curve."}, {"member": "Ga_Al–N_i", "note": "Its own record has further notes.", "DD-r²SCAN": 0.0}, {"member": "Ge_Al–N_i", "note": "Its own record has further notes.", "HSE06": 0.0}, {"member": "Zr_Al–N_i", "note": "Its own record has further notes.", "DD-r²SCAN": 0.0, "HISS": 0.0}, {"member": "Hf_Al–N_i", "note": "Its own record has further notes.", "HSE06": 0.01, "DD-r²SCAN": 0.09, "HISS": 0.04}]}]}